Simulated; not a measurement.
{"formula": "KNaEuNbO5", "space_group": "P4/nmm", "property": "magnetic ground state among collinear orders", "method": {"name": "r²SCAN", "program": "dft", "known_error": "On compounds whose moments are Eu's in our tests, it told rightly whether a magnet has a net moment or is an antiferromagnet in 40 of 65, gave a net moment to 25 of the 51 antiferromagnets, and gave moments to all 6 that have no magnetic order. Its competing phases and elements may have used one too. Put on one zero, their energies agreed within 0.13 meV per atom in nine of ten, but about one magnetic run in fifty ended in another state."}, "notes": ["The moments are spins alone, and a site's is that within a sphere whose radius is about 0.4 of its atom's shortest bond.", "r²SCAN puts Eu's filled 4f levels too high, which narrows the gap of a compound of divalent Eu or closes it, and its volume can be 5% too small. It also binds trivalent Eu too weakly, by about 0.6 eV for each Eu atom beyond its usual error, in our test against measurement.", "Beside the open 4f shell of trivalent Ce, Eu or Yb, the gap in r²SCAN usually opens at the 4f levels, and was 4 to 8 times too narrow in our tests on five oxides."], "caution": "Some of these results are doubtful; see the notes after them.", "structure": {"origin_choice": 2, "cell": {"a": 5.676, "c": 8.217}, "sites": [["K", "2a", 0.75, 0.25, 0], ["Na", "2c", 0.25, 0.25, 0.2422], ["Eu", "2b", 0.75, 0.25, 0.5], ["Nb", "2c", 0.25, 0.25, 0.741], ["O", "2c", 0.25, 0.25, 0.9652], ["O", "8j", 0.0184, 0.0184, 0.6691]], "relaxed_in": "r²SCAN", "starting_structure": "a calculated one from the Materials Project"}, "values": {"magnetic_order": "antiferromagnetic", "kind_of_order_is_decided_in_this_method": true, "net_moment_μB_per_formula_unit": 0.0, "site_moments_μB": {"Eu": [6.03, -6.03]}, "list_of_orders": [{"order": "spins opposed in all of the Eu–Eu pairs at 4.01 Å, none at 5.68 Å and all at 8.22 Å", "energy_meV_per_magnetic_atom": -3.4}, {"order": "the ground state's order (spins opposed in all of the Eu–Eu pairs at 4.01 Å, none at 5.68 Å and none at 8.22 Å)", "energy_meV_per_magnetic_atom": -3.4}, {"order": "spins opposed in half of the Eu–Eu pairs at 4.01 Å, all at 5.68 Å and none at 8.22 Å", "energy_meV_per_magnetic_atom": -2.1}, {"order": "spins opposed in half of the Eu–Eu pairs at 4.01 Å, all at 5.68 Å and all at 8.22 Å", "energy_meV_per_magnetic_atom": -2.1}, {"order": "parallel spins", "energy_meV_per_magnetic_atom": 0}]}, "ground_state": {"method": "r²SCAN", "program": "dft", "energy_above_hull_meV_per_atom": 0}, "notes_on_the_results": {"notes": ["By their coarse meshes of k-points, the list's energies can be several meV off.", "Its Eu has a moment of about 6 μB, which marks it as trivalent, or nearly so. The real trivalent ion has no moment in its ground state, since its orbital moment, which is left out here, cancels its spin. r²SCAN also puts its one empty majority-spin 4f level at or just above the Fermi level, which closes any real gap or makes it far too narrow.", "Spins are opposed in all of the Eu–Eu pairs at 4.01 Å and in none at 5.68 Å. The spins form alternating (100) layers, 2.8 Å apart.", "This is the lowest state found from eight collinear starts. The list's distances and energies, per Eu, are from rougher runs with fewer k-points, on the structure relaxed from parallel spins. With the full k-points, and relaxed only where that promised a gain, this state lies 3.4 meV per Eu below parallel spins. Relaxing this order promised next to no gain, so its structure is the one to which the parallel start relaxed. The list leaves out further states, from −1.9 up."]}}